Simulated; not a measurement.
{"formula": "AgBiF4", "space_group": "P4/mmm", "property": "band gap", "method": {"name": "HSE06, without phonons or spin–orbit coupling, but for the values that name the coupling", "program": "dft", "known_error": "In our tests on 56 compounds of Tl, Pb or Bi, HSE06 without spin–orbit coupling missed the measured gap by 0.5 eV on average, and was usually too wide."}, "notes": ["The change that spin–orbit coupling makes to the gap is from HSE06 made self-consistent with it.", "In our tests on 16 gaps under 4 eV, HSE06 with the coupling was 0.2 eV narrower than measured on average, and it can be 1 eV narrower in an ionic crystal."], "structure": {"cell": {"a": 3.957, "c": 5.816}, "sites": [["Ag", "1a", 0, 0, 0], ["Bi", "1d", 0.5, 0.5, 0.5], ["F", "4i", 0, 0.5, 0.2734]], "relaxed_in": "r²SCAN", "starting_structure": "a calculated one, made by putting other elements into a structure from the Materials Project or the Crystallography Open Database and relaxing it with the learned potential PET-OMat"}, "values": {"band_gap_eV": 3.81, "gap_type": "indirect", "valence_top_at": "Γ", "conduction_bottom_at": "Z", "least_direct_gap_eV": 3.91, "least_direct_gap_at": "Z", "band_gap_with_spin_orbit_eV": 3.27, "least_direct_gap_with_spin_orbit_eV": 3.33}, "ground_state": {"method": "r²SCAN", "program": "dft", "energy_above_hull_meV_per_atom": 19, "band_gap_eV": 2.41, "band_gap_with_spin_orbit_eV": 1.92, "magnetic_order": "none"}, "run_times": {"this_property": ["HSE06 single point with band energies, 2 runs (6 atoms): 7 s (75 k-points, bands at 1 k-point) and 11 s (108 k-points, bands at 3 k-points) on 16 vCPUs (AMD EPYC).", "HSE06+SOC single point with band energies (6 atoms, 75 k-points, bands at 1 k-point): 41 s on 16 vCPUs (AMD EPYC).", "Together these used 16 vCPU-minutes."]}}